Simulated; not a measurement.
{"material": "In₀.₁₂₅Al₀.₄₃₇₅Ga₀.₄₃₇₅P₀.₈₇₅Sb₀.₁₂₅/MgS₀.₈₇₅Te₀.₁₂₅ on Ge(110)", "family": "junctions between semiconductors of different families", "design": {"substrate": "Ge", "face": "110", "first": "In0.125Al0.4375Ga0.4375P0.875Sb0.125", "second": "MgS0.875Te0.125"}, "junction": "In₀.₁₂₅Al₀.₄₃₇₅Ga₀.₄₃₇₅P₀.₈₇₅Sb₀.₁₂₅/MgS₀.₈₇₅Te₀.₁₂₅ on Ge(110)", "substrate": "Ge", "face": "110", "method": "VASP. Each layer is strained to the substrate's lattice and relaxed in r²SCAN+rVV10. Its band edges are HSE06's, plus the shift that spin–orbit coupling gives the valence edge in r²SCAN. A superlattice of the two, relaxed in r²SCAN, lines them up. An alloy's conduction edge is the centre of its lowest unfolded valley. Its valence edge comes from the centre of its cell's three top levels, split again by the standard three-band formula, with its parents' calculated splitting under this strain and the cell's own strength of spin–orbit coupling.", "check_against_measurements": {"summary": "Against 14 measured junctions between families, the barrier for holes missed by 0.38 eV on average and by up to 0.75. Ten have germanium or its tin alloy as one side, six of them from one laboratory, and all ten steps came out too large in size. Only two join a III–V to a II–VI, and both came out about 0.2 eV too small. The other two, with silicon and copper chloride, came out 0.6 eV too small, and silicon-rich layers were left out of these rules after that was seen. Ten were measured on (001), where the offset depends on the interface's make-up, and all were calculated on (110). Barriers for electrons missed by 0.34 on average, their changes were no better than predicting none, and the gaps weren't scored.", "properties": {"barrier for holes": {"bar": "missed, with values 0.38 eV off on average against a bar of 0.34, though its error in a change is 0.17 where predicting no change has 0.49", "least_change_taken_as_resolved": "0.65 eV"}}, "failed": {"barrier for electrons": "an error in a change of 0.34 eV, against a bar of 0.17 and 0.33 for predicting no change"}}, "limits": "The atoms are at rest and the interfaces abrupt. Each layer is taken as coherent and uniform, whether or not it could be grown so. This method's gaps are mostly too small, by up to about 0.3 eV in cubic III–V compounds, 0.5 in cubic II–VI ones and 0.9 in ZnO, so it can close a narrow gap that is really open. Real interfaces between families mix and dope each other, which is left out. Against the centre of the top levels in cells of 256 atoms, in r²SCAN without spin–orbit coupling, an alloy's valence edge was mostly within 0.04 eV, but up to 0.12 too low in alloys of very unlike anions, whose highest, partly localised level lay up to 0.18 above it. The small cell also mixes the valleys, so the conduction edge can lie 0.3 eV above the cell's lowest level, and is then uncertain by about 0.1.", "definition": "A barrier is the step in energy that a carrier meets in passing from the first layer into the second, as the mean of the superlattice's two interfaces. For electrons it is the second layer's conduction edge less the first's, and for holes the first layer's valence edge less the second's.", "barriers_eV": {"HSE06": {"electrons": 0.215, "holes": 1.527}, "HSE06 with spin–orbit coupling": {"electrons": 0.215, "holes": 1.465}}, "alignment_as_calculated": "of type I, with both carriers in the first layer, though its smaller barrier is near enough to zero for the method's error to change the type", "first_layer": {"material": "In0.125Al0.4375Ga0.4375P0.875Sb0.125", "cell": "one special quasirandom structure of 32 atoms", "unstrained_a_by_Vegards_law_A": 5.589, "mean_strain_in_plane_percent": 1.09, "strain_along_growth_axis_percent": -0.6, "mean_tensile_stress_in_plane_GPa": 2.0, "mean_bond_lengths_A": {"Al–P": 2.398, "Al–Sb": 2.59, "Ga–P": 2.395, "Ga–Sb": 2.576, "In–P": 2.529, "In–Sb": 2.708}, "band_gap_eV": {"HSE06": 1.822, "HSE06 with spin–orbit coupling": 1.76}, "HSE06_valleys_above_conduction_edge_eV": {"X": [0.02, 0.05, 0.0], "Δ": [0.09, 0.1, 0.07], "L": [0.36, 0.33, 0.36, 0.52], "Γ": [0.45]}, "splitting_of_top_two_valence_bands_from_its_parents_under_this_strain_eV": 0.09, "small_cells_own_highest_level_above_the_valence_edge_eV": 0.05, "structure_before_relaxing": {"cell_A": [[7.99, 0.0, 0.0], [0.0, 11.3, 0.0], [0.0, 0.0, 7.853]], "symbols": ["Al", "P", "Al", "P", "Ga", "Sb", "Al", "P", "Ga", "P", "Ga", "P", "Ga", "P", "Al", "P", "Al", "P", "Ga", "P", "Al", "P", "In", "P", "Al", "P", "Ga", "P", "In", "P", "Ga", "Sb"], "positions_A": [[0.0, 0.0, 0.982], [0.0, 1.412, 2.945], [1.998, 2.825, 2.945], [1.998, 4.238, 0.982], [0.0, 0.0, 4.908], [0.0, 1.412, 6.871], [1.998, 2.825, 6.871], [1.998, 4.238, 4.908], [0.0, 5.65, 0.982], [0.0, 7.062, 2.945], [1.998, 8.475, 2.945], [1.998, 9.888, 0.982], [0.0, 5.65, 4.908], [0.0, 7.062, 6.871], [1.998, 8.475, 6.871], [1.998, 9.888, 4.908], [3.995, 0.0, 0.982], [3.995, 1.412, 2.945], [5.993, 2.825, 2.945], [5.993, 4.238, 0.982], [3.995, 0.0, 4.908], [3.995, 1.412, 6.871], [5.993, 2.825, 6.871], [5.993, 4.238, 4.908], [3.995, 5.65, 0.982], [3.995, 7.062, 2.945], [5.993, 8.475, 2.945], [5.993, 9.888, 0.982], [3.995, 5.65, 4.908], [3.995, 7.062, 6.871], [5.993, 8.475, 6.871], [5.993, 9.888, 4.908]]}, "structure_after_relaxing": {"cell_A": [[7.99, 0.0, 0.0], [0.0, 11.3, 0.0], [0.0, 0.0, 7.857]], "symbols": ["Al", "P", "Al", "P", "Ga", "Sb", "Al", "P", "Ga", "P", "Ga", "P", "Ga", "P", "Al", "P", "Al", "P", "Ga", "P", "Al", "P", "In", "P", "Al", "P", "Ga", "P", "In", "P", "Ga", "Sb"], "positions_A": [[-0.003, -0.166, 1.138], [0.027, 1.433, 2.89], [1.99, 2.834, 2.907], [2.027, 4.287, 1.008], [0.145, -0.034, 4.744], [0.098, 1.335, 6.907], [2.099, 2.95, 6.908], [1.925, 4.199, 4.886], [0.042, 5.645, 0.999], [0.036, 7.053, 2.925], [2.006, 8.457, 2.925], [2.001, 9.857, 1.016], [0.017, 5.666, 4.894], [0.024, 7.033, 6.898], [1.985, 8.483, 6.897], [2.026, 9.835, 4.874], [3.967, -0.027, 1.01], [3.977, 1.462, 2.919], [6.015, 2.816, 2.929], [5.984, 4.362, 1.097], [3.837, 0.098, 4.888], [3.86, 1.371, 6.904], [5.88, 2.901, 6.888], [6.076, 4.28, 4.794], [3.973, 5.672, 1.012], [3.961, 7.13, 2.829], [5.988, 8.343, 2.824], [5.971, 9.86, 1.018], [3.984, 5.696, 4.879], [3.977, 7.12, 6.989], [6.016, 8.382, 7.014], [5.97, 9.867, 4.895]]}}, "second_layer": {"material": "MgS0.875Te0.125", "cell": "one special quasirandom structure of 32 atoms", "unstrained_a_by_Vegards_law_A": 5.748, "mean_strain_in_plane_percent": -1.7, "strain_along_growth_axis_percent": 1.59, "mean_tensile_stress_in_plane_GPa": -1.4, "mean_bond_lengths_A": {"Mg–S": 2.447, "Mg–Te": 2.691}, "band_gap_eV": {"HSE06": 3.563, "HSE06 with spin–orbit coupling": 3.439}, "HSE06_valleys_above_conduction_edge_eV": {"Γ": [0.0], "X": [0.3, 0.3, 0.23], "Δ": [0.49, 0.5, 0.43], "L": [1.71, 1.69, 1.54, 1.52]}, "splitting_of_top_two_valence_bands_from_its_parents_under_this_strain_eV": 0.12, "small_cells_own_highest_level_above_the_valence_edge_eV": 0.092, "structure_before_relaxing": {"cell_A": [[7.99, 0.0, 0.0], [0.0, 11.3, 0.0], [0.0, 0.0, 8.213]], "symbols": ["Mg", "S", "Mg", "S", "Mg", "S", "Mg", "S", "Mg", "S", "Mg", "S", "Mg", "S", "Mg", "S", "Mg", "S", "Mg", "S", "Mg", "Te", "Mg", "S", "Mg", "S", "Mg", "S", "Mg", "S", "Mg", "Te"], "positions_A": [[0.0, 0.0, 1.027], [0.0, 1.412, 3.08], [1.998, 2.825, 3.08], [1.998, 4.238, 1.027], [0.0, 0.0, 5.133], [0.0, 1.412, 7.187], [1.998, 2.825, 7.187], [1.998, 4.238, 5.133], [0.0, 5.65, 1.027], [0.0, 7.062, 3.08], [1.998, 8.475, 3.08], [1.998, 9.888, 1.027], [0.0, 5.65, 5.133], [0.0, 7.062, 7.187], [1.998, 8.475, 7.187], [1.998, 9.888, 5.133], [3.995, 0.0, 1.027], [3.995, 1.412, 3.08], [5.993, 2.825, 3.08], [5.993, 4.238, 1.027], [3.995, 0.0, 5.133], [3.995, 1.412, 7.187], [5.993, 2.825, 7.187], [5.993, 4.238, 5.133], [3.995, 5.65, 1.027], [3.995, 7.062, 3.08], [5.993, 8.475, 3.08], [5.993, 9.888, 1.027], [3.995, 5.65, 5.133], [3.995, 7.062, 7.187], [5.993, 8.475, 7.187], [5.993, 9.888, 5.133]]}, "structure_after_relaxing": {"cell_A": [[7.99, 0.0, 0.0], [0.0, 11.3, 0.0], [0.0, 0.0, 8.258]], "symbols": ["Mg", "S", "Mg", "S", "Mg", "S", "Mg", "S", "Mg", "S", "Mg", "S", "Mg", "S", "Mg", "S", "Mg", "S", "Mg", "S", "Mg", "Te", "Mg", "S", "Mg", "S", "Mg", "S", "Mg", "S", "Mg", "Te"], "positions_A": [[0.002, 0.026, 1.036], [0.025, 1.451, 3.065], [1.992, 2.905, 3.092], [1.988, 4.253, 1.062], [0.157, 0.177, 5.159], [0.018, 1.445, 7.256], [1.838, 3.036, 7.228], [1.968, 4.287, 5.132], [0.042, 5.661, 1.047], [0.035, 6.98, 3.069], [1.972, 8.44, 3.09], [1.956, 9.819, 1.062], [-0.003, 5.729, 5.156], [0.043, 6.997, 7.261], [2.0, 8.499, 7.23], [1.947, 9.808, 5.131], [3.993, -0.143, 1.205], [3.968, 1.464, 3.054], [5.995, 2.854, 3.097], [6.032, 4.271, 1.068], [3.823, 0.02, 4.986], [3.985, 1.432, 7.265], [6.16, 3.02, 7.223], [6.018, 4.283, 5.124], [3.99, 5.618, 1.029], [3.946, 6.976, 3.065], [5.996, 8.276, 2.926], [6.031, 9.82, 1.059], [3.995, 5.676, 5.162], [3.954, 6.99, 7.255], [5.991, 8.328, 7.396], [6.028, 9.801, 5.137]]}}, "superlattice_before_relaxing": {"cell_A": [[7.99, 0.0, 0.0], [0.0, 11.3, 0.0], [0.0, 0.0, 32.229]], "symbols": ["Al", "P", "Al", "P", "Ga", "Sb", "Al", "P", "Ga", "P", "Ga", "P", "Ga", "P", "Al", "P", "Al", "P", "Ga", "P", "Al", "P", "In", "P", "Al", "P", "Ga", "P", "In", "P", "Ga", "Sb", "Al", "P", "Al", "P", "Ga", "Sb", "Al", "P", "Ga", "P", "Ga", "P", "Ga", "P", "Al", "P", "Al", "P", "Ga", "P", "Al", "P", "In", "P", "Al", "P", "Ga", "P", "In", "P", "Ga", "Sb", "Mg", "S", "Mg", "S", "Mg", "S", "Mg", "S", "Mg", "S", "Mg", "S", "Mg", "S", "Mg", "S", "Mg", "S", "Mg", "S", "Mg", "Te", "Mg", "S", "Mg", "S", "Mg", "S", "Mg", "S", "Mg", "Te", "Mg", "S", "Mg", "S", "Mg", "S", "Mg", "S", "Mg", "S", "Mg", "S", "Mg", "S", "Mg", "S", "Mg", "S", "Mg", "S", "Mg", "Te", "Mg", "S", "Mg", "S", "Mg", "S", "Mg", "S", "Mg", "Te"], "positions_A": [[7.988, 11.134, 1.138], [0.027, 1.433, 2.89], [1.99, 2.834, 2.907], [2.027, 4.287, 1.008], [0.145, 11.266, 4.744], [0.098, 1.335, 6.907], [2.099, 2.95, 6.908], [1.925, 4.199, 4.886], [0.042, 5.645, 0.999], [0.036, 7.053, 2.925], [2.006, 8.457, 2.925], [2.001, 9.857, 1.016], [0.017, 5.666, 4.894], [0.024, 7.033, 6.898], [1.985, 8.483, 6.897], [2.026, 9.835, 4.874], [3.967, 11.273, 1.01], [3.977, 1.462, 2.919], [6.015, 2.816, 2.929], [5.984, 4.362, 1.097], [3.837, 0.098, 4.888], [3.86, 1.371, 6.904], [5.88, 2.901, 6.888], [6.076, 4.28, 4.794], [3.973, 5.672, 1.012], [3.961, 7.13, 2.829], [5.988, 8.343, 2.824], [5.971, 9.86, 1.018], [3.984, 5.696, 4.879], [3.977, 7.12, 6.989], [6.016, 8.382, 7.014], [5.97, 9.867, 4.895], [7.988, 11.134, 8.995], [0.027, 1.433, 10.747], [1.99, 2.834, 10.764], [2.027, 4.287, 8.865], [0.145, 11.266, 12.6], [0.098, 1.335, 14.763], [2.099, 2.95, 14.765], [1.925, 4.199, 12.743], [0.042, 5.645, 8.855], [0.036, 7.053, 10.782], [2.006, 8.457, 10.782], [2.001, 9.857, 8.872], [0.017, 5.666, 12.75], [0.024, 7.033, 14.755], [1.985, 8.483, 14.754], [2.026, 9.835, 12.731], [3.967, 11.273, 8.866], [3.977, 1.462, 10.776], [6.015, 2.816, 10.785], [5.984, 4.362, 8.953], [3.837, 0.098, 12.745], [3.86, 1.371, 14.76], [5.88, 2.901, 14.745], [6.076, 4.28, 12.651], [3.973, 5.672, 8.869], [3.961, 7.13, 10.686], [5.988, 8.343, 10.681], [5.971, 9.86, 8.874], [3.984, 5.696, 12.736], [3.977, 7.12, 14.845], [6.016, 8.382, 14.871], [5.97, 9.867, 12.751], [0.002, 0.026, 16.749], [0.025, 1.451, 18.778], [1.992, 2.905, 18.805], [1.988, 4.253, 16.775], [0.157, 0.177, 20.872], [0.018, 1.445, 22.97], [1.838, 3.036, 22.941], [1.968, 4.287, 20.845], [0.042, 5.661, 16.76], [0.035, 6.98, 18.782], [1.972, 8.44, 18.803], [1.956, 9.819, 16.775], [7.987, 5.729, 20.869], [0.043, 6.997, 22.974], [2.0, 8.499, 22.943], [1.947, 9.808, 20.844], [3.993, 11.157, 16.919], [3.968, 1.464, 18.767], [5.995, 2.854, 18.811], [6.032, 4.271, 16.782], [3.823, 0.02, 20.699], [3.985, 1.432, 22.978], [6.16, 3.02, 22.936], [6.018, 4.283, 20.838], [3.99, 5.618, 16.742], [3.946, 6.976, 18.778], [5.996, 8.276, 18.639], [6.031, 9.82, 16.772], [3.995, 5.676, 20.875], [3.954, 6.99, 22.968], [5.991, 8.328, 23.109], [6.028, 9.801, 20.85], [0.002, 0.026, 25.007], [0.025, 1.451, 27.036], [1.992, 2.905, 27.063], [1.988, 4.253, 25.033], [0.157, 0.177, 29.13], [0.018, 1.445, 31.227], [1.838, 3.036, 31.199], [1.968, 4.287, 29.103], [0.042, 5.661, 25.018], [0.035, 6.98, 27.04], [1.972, 8.44, 27.061], [1.956, 9.819, 25.033], [7.987, 5.729, 29.127], [0.043, 6.997, 31.232], [2.0, 8.499, 31.201], [1.947, 9.808, 29.102], [3.993, 11.157, 25.176], [3.968, 1.464, 27.025], [5.995, 2.854, 27.068], [6.032, 4.271, 25.039], [3.823, 0.02, 28.957], [3.985, 1.432, 31.236], [6.16, 3.02, 31.194], [6.018, 4.283, 29.095], [3.99, 5.618, 25.0], [3.946, 6.976, 27.036], [5.996, 8.276, 26.897], [6.031, 9.82, 25.03], [3.995, 5.676, 29.133], [3.954, 6.99, 31.226], [5.991, 8.328, 31.367], [6.028, 9.801, 29.108]]}, "superlattice_after_relaxing": {"cell_A": [[7.99, 0.0, 0.0], [0.0, 11.3, 0.0], [0.0, 0.0, 32.229]], "symbols": ["Al", "P", "Al", "P", "Ga", "Sb", "Al", "P", "Ga", "P", "Ga", "P", "Ga", "P", "Al", "P", "Al", "P", "Ga", "P", "Al", "P", "In", "P", "Al", "P", "Ga", "P", "In", "P", "Ga", "Sb", "Al", "P", "Al", "P", "Ga", "Sb", "Al", "P", "Ga", "P", "Ga", "P", "Ga", "P", "Al", "P", "Al", "P", "Ga", "P", "Al", "P", "In", "P", "Al", "P", "Ga", "P", "In", "P", "Ga", "Sb", "Mg", "S", "Mg", "S", "Mg", "S", "Mg", "S", "Mg", "S", "Mg", "S", "Mg", "S", "Mg", "S", "Mg", "S", "Mg", "S", "Mg", "Te", "Mg", "S", "Mg", "S", "Mg", "S", "Mg", "S", "Mg", "Te", "Mg", "S", "Mg", "S", "Mg", "S", "Mg", "S", "Mg", "S", "Mg", "S", "Mg", "S", "Mg", "S", "Mg", "S", "Mg", "S", "Mg", "Te", "Mg", "S", "Mg", "S", "Mg", "S", "Mg", "S", "Mg", "Te"], "positions_A": [[7.999, 11.375, 0.988], [0.028, 1.577, 2.825], [1.985, 2.968, 2.939], [1.989, 4.383, 1.052], [0.137, 11.379, 4.675], [0.097, 1.454, 6.86], [2.091, 3.087, 6.915], [1.928, 4.345, 4.902], [0.025, 5.68, 1.146], [0.029, 7.206, 2.944], [1.989, 8.616, 2.887], [1.976, 10.028, 1.001], [0.009, 5.794, 4.898], [0.015, 7.167, 6.893], [1.977, 8.613, 6.893], [2.025, 9.957, 4.868], [3.995, 11.27, 1.211], [3.974, 1.602, 2.972], [6.017, 2.948, 2.911], [6.01, 4.399, 1.013], [3.825, 0.234, 4.918], [3.851, 1.509, 6.917], [5.879, 3.03, 6.872], [6.063, 4.419, 4.776], [3.974, 5.672, 0.984], [3.972, 7.275, 2.706], [6.009, 8.514, 2.8], [6.022, 10.034, 1.0], [3.98, 5.861, 4.807], [3.969, 7.246, 6.957], [6.007, 8.511, 7.019], [5.953, 9.995, 4.9], [7.981, 11.272, 8.983], [0.019, 1.557, 10.759], [1.979, 2.96, 10.761], [2.014, 4.42, 8.87], [0.144, 11.42, 12.648], [0.12, 1.333, 14.923], [2.059, 2.995, 14.707], [1.895, 4.319, 12.743], [0.03, 5.78, 8.842], [0.024, 7.188, 10.757], [2.0, 8.586, 10.781], [1.994, 9.988, 8.87], [0.009, 5.804, 12.712], [0.031, 7.133, 14.7], [1.978, 8.533, 14.694], [2.017, 9.972, 12.736], [3.96, 11.402, 8.858], [3.968, 1.596, 10.747], [6.007, 2.948, 10.781], [5.977, 4.49, 8.944], [3.815, 0.246, 12.708], [3.832, 1.496, 14.698], [5.913, 2.881, 14.66], [6.073, 4.405, 12.666], [3.965, 5.803, 8.849], [3.955, 7.249, 10.683], [5.978, 8.481, 10.694], [5.963, 9.993, 8.879], [3.965, 5.806, 12.741], [3.955, 7.213, 14.85], [6.002, 8.398, 14.764], [5.957, 10.029, 12.762], [-0.02, -0.28, 17.092], [0.039, 1.345, 18.934], [2.01, 2.773, 18.763], [2.033, 4.168, 16.707], [0.181, 0.051, 20.992], [0.026, 1.332, 23.055], [1.861, 2.903, 22.941], [1.976, 4.139, 20.83], [0.02, 5.574, 16.678], [0.054, 6.839, 18.762], [2.004, 8.281, 18.82], [2.015, 9.669, 16.765], [8.002, 5.59, 20.856], [0.058, 6.866, 22.969], [2.017, 8.362, 22.943], [1.965, 9.683, 20.839], [3.971, 11.22, 16.665], [3.985, 1.339, 18.682], [6.003, 2.739, 18.85], [5.973, 4.226, 16.872], [3.851, -0.125, 20.608], [3.988, 1.271, 22.924], [6.148, 2.877, 22.96], [6.032, 4.153, 20.877], [3.981, 5.632, 16.792], [3.946, 6.834, 18.9], [5.984, 8.099, 18.63], [5.941, 9.684, 16.784], [4.0, 5.51, 20.948], [3.967, 6.865, 23.001], [6.005, 8.2, 23.094], [6.063, 9.668, 20.822], [0.018, -0.116, 25.055], [0.029, 1.317, 27.07], [1.988, 2.767, 27.051], [1.984, 4.124, 25.03], [0.157, 0.014, 29.142], [0.023, 1.342, 31.228], [1.834, 2.999, 31.225], [1.962, 4.17, 29.081], [0.036, 5.536, 25.025], [0.045, 6.859, 27.047], [1.983, 8.314, 27.05], [1.974, 9.693, 25.028], [7.991, 5.624, 29.152], [0.04, 6.911, 31.299], [2.002, 8.445, 31.246], [1.962, 9.676, 29.088], [4.003, 11.041, 25.167], [3.981, 1.341, 27.028], [6.016, 2.733, 27.063], [6.024, 4.151, 25.045], [3.84, -0.124, 28.951], [3.989, 1.371, 31.215], [6.171, 2.977, 31.189], [6.031, 4.176, 29.063], [3.978, 5.491, 25.021], [3.954, 6.856, 27.046], [6.005, 8.149, 26.881], [6.038, 9.695, 25.018], [3.997, 5.534, 29.123], [3.96, 6.88, 31.221], [5.991, 8.277, 31.446], [6.03, 9.647, 29.102]]}, "run_times": ["r²SCAN+rVV10 relaxation of a strained layer in VASP, 2 runs (32 atoms): 1,549 to 4,444 s each on 16 vCPUs (AMD EPYC).", "r²SCAN and HSE06 levels of a strained layer in VASP, 2 runs (32 atoms): 929 to 1,329 s each on 16 vCPUs (AMD EPYC).", "r²SCAN levels of a strained layer, without and with spin–orbit coupling, in VASP, 2 runs (32 atoms): 419 to 543 s each on 16 vCPUs (AMD EPYC, Intel Xeon).", "r²SCAN relaxation of the superlattice in VASP (128 atoms): 3,760 s on 60 vCPUs (AMD EPYC)."]}